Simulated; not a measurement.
{"formula": "YPd2Ge2", "space_group": "I4/mmm", "property": "phonon-limited electrical resistivity", "method": {"name": "Harmonic phonons and their coupling to the electrons by linear response in r²SCAN, without spin–orbit coupling, and then the Boltzmann equation, whose result our own script scales to the converged plasma energy", "program": "dft", "known_error": "In our tests it gave 0.35 to 1.6 times the measured resistivities of 37 compounds, and typically 0.85 times."}, "notes": ["The mesh of phonons stands for a supercell 12 Å wide. The electrons' smearing of 0.4 eV, with which the phonons were calculated, can hide a weak charge-density wave. For the sums over the Fermi surface, the phonons and their coupling were interpolated onto a much denser mesh.", "The resistivity that is given without an axis is the inverse of the conductivity's mean over directions, the mean free path is a mean too, and the plasma energy a root mean square.", "In our tests on 20 superconductors, λ in r²SCAN was typically 1.5 times the value inferred from experiment."], "caution": "Some of these results are doubtful; see the notes after them.", "values": {"resistivity_300K_microohm_cm": 20, "resistivity_by_axis_300K_microohm_cm": {"a": 31, "c": 12}, "resistivity_rise_300K_percent_per_K": 0.35, "resistivity_77K_microohm_cm": 4.0, "resistivity_of_8nm_wire_along_best_of_three_axes_300K_microohm_cm": 19, "current_weighted_mean_free_path_300K_nm": 6.2, "drude_lifetime_300K_fs": 7.9, "electronic_thermal_conductivity_by_wiedemann_franz_300K_W_per_m_K": 36, "plasma_energy_eV": 5.5, "plasma_energy_by_axis_eV": {"a": 4.6, "c": 6.9}, "root_mean_square_fermi_speed_1e6_m_per_s": 0.68, "states_of_both_spins_at_fermi_level_per_eV_per_atom": 0.45, "electron_phonon_coupling_lambda": 0.51, "transport_electron_phonon_coupling": 0.54, "phonon_energy_below_which_half_of_the_transport_coupling_lies_meV": 11, "phonon_energy_below_which_half_of_the_resistivity_at_77K_lies_meV": 9.4}, "structure": {"cell": {"a": 4.233, "c": 10.152}, "sites": [["Y", "2a", 0, 0, 0], ["Pd", "4d", 0, 0.5, 0.25], ["Ge", "4e", 0, 0, 0.3806]], "relaxed_in": "r²SCAN", "starting_structure": "a calculated one from the Open Quantum Materials Database"}, "ground_state": {"method": "r²SCAN", "program": "dft", "energy_above_hull_meV_per_atom": 0, "magnetic_order": "none"}, "notes_on_the_results": {"notes": ["In μΩ cm, the resistivity is 1207 times the transport coupling, λ_tr, over the square of the plasma energy in eV, times 0.98 for how fully 300 K excites the phonons, and times 0.97 for the rest: the current favours the states that scatter least, and the bands change within kT of the Fermi level. The rise with temperature and the value at 77 K are by Ziman's formula, which at 77 K lay 10 to 80% above the full Boltzmann equation in our tests.", "The wire is a square one along c, the best of three directions at right angles, whose walls scatter every electron diffusely. Wires in other directions may differ: in our two tests on cubic metals, they gave up to 7% more in NiAl, and about twice as much in ReO₃.", "The mean free path isn't scaled to the converged plasma energy, and its convergence with the mesh for the Fermi surface wasn't checked. With an eighth of the points on the mesh for the Fermi surface, the resistivity comes out within 1%, and the wire's differs by 1%. The full mesh's density of states is within 3% of the converged one. The phonons' own mesh wasn't refined. At q = (0.5, 0, 0.5) in the reciprocal axes of the cell that is given, where a distortion would double the primitive cell, the phonons are merely interpolated, so an instability there could be missed.", "The remaining notes are on the crystal's structure and ground state.", "Learned potentials relaxed some other structures of this formula and put them higher, and DFT didn't calculate them, so one may still be lower."]}, "run_times": {"this_property": ["r²SCAN single point, 2 runs (5 atoms): 5 s (128 k-points) and 12 s (972 k-points) on 4 vCPUs (AMD EPYC).", "r²SCAN relaxation (5 atoms, 400 k-points, 2 steps): 8 s on 4 vCPUs (AMD EPYC).", "r²SCAN DFPT electron–phonon coupling with its ground state, Boltzmann resistivity and Eliashberg equations (5 atoms, 432 k-points, 16-point q-mesh, 8,192-point fine k- and q-mesh): 35 min on 16 vCPUs (AMD EPYC).", "Together these used 9.3 vCPU-hours."]}}